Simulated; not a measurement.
{"formula": "Ca2Sn", "space_group": "Pnma", "property": "point defect", "of": {"defect": "Yb on Ca's site", "site": ["Ca", "4c", 0.1574, 0.25, 0.5715]}, "method": {"name": "r²SCAN supercell at one k-point, searched from several starting structures in PBEsol, corrected for its size, and set against HSE06's band edges", "program": "VASP 6.6.1, with our DFT code for the band edges and the permittivity, and pydefect 0.10.1 for the correction", "known_error": "Levels of a 4f shell weren't checked against measurement, but in r²SCAN Eu's lay 1.1 and 2.9 eV nearer the valence band, in two crystals, than an empirical model of spectra puts them, and localised holes were up to 0.8 eV too deep; formation energies were 0.5 eV off for Schottky and Frenkel pairs, nearly all in halides, and a like calculation of neutral oxygen vacancies was 0.8 eV off."}, "notes": ["An electron that might trap itself beside it wasn't sought. Only the nearest neighbours are listed, so longer bonds may be left out."], "caution": "Some of these results are doubtful; see the notes after them.", "structure": {"cell": {"a": 7.926, "b": 5.067, "c": 9.532}, "sites": [["Ca", "4c", 0.0216, 0.25, 0.1839], ["Ca", "4c", 0.1574, 0.25, 0.5715], ["Sn", "4c", 0.2508, 0.25, 0.8921]], "relaxed_in": "r²SCAN", "starting_structure": "a calculated one from the Materials Project"}, "values": {"host_band_gap_eV": 0.39, "stable_charges": [1, 0], "transition_levels": [{"charges": "+1/0", "above_valence_band_eV": 0.38, "below_conduction_band_eV": 0.02, "kind": "hole localised at the defect"}], "formation_energy_with_fermi_level_at_valence_band_top_eV": {"+1": -0.32, "0": 0.05}, "formation_energy_with_fermi_level_in_mid_gap_eV": -0.13, "growth_for_these_energies": {"favours_the_defect": "most", "chemical_potentials_from_elements_at_0_K_eV": {"Yb": -0.58, "Ca": -0.64}, "in_equilibrium_with": ["solid Yb₂Sn from the Materials Project"]}, "unpaired_electrons": {"+1": 1, "0": 0}}, "ground_state": {"method": "r²SCAN", "program": "our DFT code", "energy_above_hull_meV_per_atom": 0, "magnetic_order": "none"}, "notes_on_the_results": {"notes": ["Charges from +2 to −2 were calculated, in a supercell of 48 atoms whose images lie 12.4 Å apart. There, at one mean-value k-point, away from Γ, VASP relaxed 16 defect structures with PBEsol, and then, with r²SCAN, the best at each charge that the defect held. A relaxation stops, often at its first step in the second functional, once it is predicted to gain under 4 meV more in the first or 8 meV in the second, and that gain is counted. One that runs out of steps may have up to 50 meV left. The size correction (after Kumagai and Oba) uses a static permittivity of 22 to 26 by axis, from our DFT code's perturbation theory with r²SCAN. That functional gives this crystal a direct gap of only 0.31 eV, so the permittivity is a rough one, from a coarse k-mesh that avoids the points of high symmetry. Of two sites it is on the one that is lowest at a charge of 0, by 0.08 eV in PBEsol. Its other charges were started only there, and on another site its levels may differ.", "Aligned by the mean electrostatic potential, HSE06's valence-band top lies 0.03 eV below r²SCAN's, and its conduction-band bottom 0.04 eV above r²SCAN's, whose gap is 0.32 eV with the supercell's settings. These values leave out spin–orbit coupling, which hardly changes the ground state's gap. Unless it is said below, a deep level stays put while those edges move, so its depth changes by that edge's shift.", "At the level (+1/0) the hole is localised on a single Yb (one with 4 Sn neighbours). Its energy is taken from the orbital that it empties, in the distorted cell with that orbital filled, since r²SCAN would spread it out, and moves with the valence-band top from r²SCAN to HSE06.", "At a charge of 0, it has 4 Sn at 3.11 to 3.24 Å and 7 Ca at 3.68 to 3.85 Å, where Ca had 4 Sn at 3.14 to 3.24 Å and 7 Ca at 3.72 to 3.81 Å. At a charge of +1 the defect has the localised hole. 100% of its orbital is on one Yb. The Yb's 4 bonds to Sn, of 3.11 to 3.24 Å, change by between −0.07 and +0.01 Å.", "Where Yb has a partly filled d or f shell, its levels are less sure, since r²SCAN misplaces such a shell. Spin–orbit coupling is left out, though it is strong in the f shell of Yb. Not every starting structure settled in the search for a distortion that traps a hole at a charge of 0, so a lower state at a charge of +1 may have been missed.", "With the Fermi level less than 0.32 eV above the valence-band top its energy is below zero, so it would form until it had pushed the Fermi level back.", "The remaining notes are on the crystal's structure and ground state.", "In r²SCAN, a gap as narrow as this crystal's is often half the real one, or less."]}, "run_times": {"this_property": ["Our DFT code, r²SCAN single point (12 atoms, 45 k-points): 11 s on 4 vCPUs (AMD EPYC).", "Our DFT code, HSE06 single point with band energies (12 atoms, 54 k-points, bands at 3 k-points): 4.5 min on 16 vCPUs (AMD EPYC).", "Our DFT code, r²SCAN single point with band energies (12 atoms, 54 k-points, bands at 4 k-points): 12 s on 4 vCPUs (AMD EPYC).", "Our DFT code, r²SCAN DFPT permittivity and Born charges with their ground state (12 atoms, 45 k-points): 3.5 min on 16 vCPUs (AMD EPYC).", "Our DFT code, r²SCAN DFPT Γ-point phonons with their ground state (12 atoms, 45 k-points): 17 min on 16 vCPUs (AMD EPYC).", "pydefect, finite-size charge corrections, 17 runs: 2 to 3 s each on 4 vCPUs, summing to 37 s.", "Its runs, timed or not, include those on the perfect crystal, and any on an element, but not those behind its hull of competing phases."]}}